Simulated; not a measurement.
{"formula": "Pb2VO2(SeO3)2Cl", "space_group": "P2_1", "property": "relaxed structure and ground state", "method": {"name": "PBE0", "program": "dft", "in_general": "The crystal is relaxed with density functional theory in a plane-wave PAW code, using PBE0, a hybrid functional with a quarter of exact exchange, with spin. DFT starts from a learned potential's guess (PET-MAD or PET-OMat) where that lies near the starting structure, and from the starting structure too where the guess goes far. A few collinear magnetic orders are tried wherever a moment survives, and the relaxation keeps the starting symmetry unless such an order lowers it. All this is at 0 K, for perfectly ordered crystals, without zero-point energy, spin–orbit coupling, a Hubbard U or long-range dispersion forces. Here r²SCAN relaxes each crystal first and searches its magnetic orders. PBE0 then relaxes it again on a coarser k-mesh, and its energy is corrected to the usual mesh by the change that r²SCAN shows between the two. In HSE06, where we tested it, that leaves an error of about 2 meV per atom in an insulator, and up to 20 in a metal. Where both functionals give a crystal no moments and a gap of over 0.15 eV, and r²SCAN shows that the coarser mesh displaces its structure, that is corrected in the same way.", "caveats": ["Here k is in the reciprocal axes of the conventional cell. PBE0 is meant for wide gaps. In our tests, those that it put under 5 eV were 0.5 eV too wide on average, though ZnO's and AgCl's were a little too narrow.", "Spin–orbit coupling, which is left out, may narrow this gap. In our tests on 186 insulators with lead, pooled over methods from PBE and r²SCAN to hybrids and G₀W₀, it took 0.3 eV off the gap in the median, and up to 1.4."]}, "structure": {"cell": {"a": 8.504, "b": 5.311, "c": 10.977, "beta": 112.85}, "sites": [["Pb", "2a", 0.1776, 0, 0.1864], ["Pb", "2a", 0.2992, 0.4535, 0.4918], ["V", "2a", 0.3523, 0.4606, 0.9414], ["Se", "2a", 0.1289, 0.9492, 0.8102], ["Se", "2a", 0.4895, 0.4432, 0.2745], ["Cl", "2a", 0.1294, 0.9332, 0.4395], ["O", "2a", 0.0826, 0.4014, 0.2526], ["O", "2a", 0.1399, 0.2148, 0.8982], ["O", "2a", 0.1839, 0.7206, 0.933], ["O", "2a", 0.3308, 0.3746, 0.1291], ["O", "2a", 0.3323, 0.4933, 0.7921], ["O", "2a", 0.4173, 0.6915, 0.3346], ["O", "2a", 0.4412, 0.2164, 0.3662], ["O", "2a", 0.4773, 0.144, 0.9721]], "relaxed_in": "PBE0", "starting_structure": "a measured one from the Crystallography Open Database", "before_relaxation": {"space_group": "P2_1", "cell": {"a": 8.333, "b": 5.317, "c": 10.71, "beta": 111.7}, "sites": [["Pb", "2a", 0.1767, 0, 0.1829], ["Pb", "2a", 0.2927, 0.458, 0.5025], ["V", "2a", 0.3467, 0.4774, 0.9432], ["Se", "2a", 0.125, 0.9668, 0.808], ["Se", "2a", 0.4919, 0.4532, 0.2748], ["Cl", "2a", 0.1195, 0.9442, 0.4466], ["O", "2a", 0.0885, 0.4186, 0.2591], ["O", "2a", 0.1312, 0.2324, 0.8981], ["O", "2a", 0.174, 0.7419, 0.9349], ["O", "2a", 0.3269, 0.3834, 0.1282], ["O", "2a", 0.3293, 0.5123, 0.7878], ["O", "2a", 0.424, 0.7131, 0.3324], ["O", "2a", 0.4433, 0.233, 0.3738], ["O", "2a", 0.4784, 0.1561, 0.9692]]}}, "values": {"volume_Å3_per_atom": 16.32, "density_g_per_cm3": 5.72, "band_gap_eV": 3.44, "least_direct_gap_eV": 3.61, "magnetic_order": "none"}, "measured": ["Measured at an unlisted temperature: a = 8.333 Å, b = 5.317 Å, c = 10.710 Å and β = 111.70° (Cao et al., Inorganic Chemistry, 2014; COD 4340646). The relaxed volume is 3.6% larger. In the measured cell, the relaxed fractional coordinates put every atom within 0.16 Å of its measured place. One Pb atom's nearest Cl in the measured crystal lies at 3.05 Å, and in the relaxed one those two lie 2.98 Å apart. Either the calculation or the measurement may be at fault, since published coordinates are often much less sure than the cell."], "notes_on_the_results": {"notes": ["Relaxed Pb₂VO₂(SeO₃)₂Cl: space group P2_1, 28 atoms in the primitive cell, 16.32 Å³ per atom, 5.72 g/cm³", "Neighbours: Pb1 has 5 O at 2.49 to 2.91 Å and 1 Cl at 2.98 Å [1 more O at 3.07 Å]. Pb2 has 5 O at 2.50 to 2.79 Å and 2 Cl at 2.87 and 3.07 Å [1 more O at 3.20 Å]. V has 6 O (2 at 1.59 to 1.70 and 4 at 1.95 to 2.19 Å, the nearest two 104° apart) [VO₆ octahedron, uneven bonds, angles 73 to 104°]. Se1 and Se2 have 3 O at 1.68 to 1.74 Å [SeO₃ trigonal pyramid]. Cl has 3 Pb (1 at 2.87, 1 at 2.98 and 1 at 3.07 Å). O1 has 1 Se at 1.68 Å and 2 Pb at 2.49 and 2.57 Å. O2 has 1 Se at 1.69 Å, 1 V at 2.13 Å (Se–O–V 120°) and 1 Pb at 2.91 Å. O3 has 1 Se at 1.74 Å and 1 V at 1.97 Å (Se–O–V 120°). O4 has 1 Se at 1.68 Å, 1 V at 2.19 Å (Se–O–V 121°) and 1 Pb at 2.59 Å. O5 has 1 V at 1.59 Å. O6 and O7 have 1 Se at 1.69 to 1.72 Å and 3 Pb at 2.50 to 2.79 Å. O8 has 2 V at 1.70 and 1.95 Å (152° apart). The shortest Pb–Se distance is 3.36 Å, V–V 3.54 Å and Pb–Pb 3.93 Å.", "DFT ends in this structure both from the starting structure and from a learned potential's guess. Those two relaxations were in r²SCAN, from whose result PBE0 went on.", "Formation energy: −1.350 eV per atom, from fcc Pb (space group Fm-3m), bcc V (space group Im-3m), trigonal Se (space group P3_121), Cl₂ molecules and O₂ molecules.", "Magnetism: no moments.", "r²SCAN had relaxed the crystal to 15.87 Å³ per atom.", "Band gap (PBE0): 3.44 eV, indirect, from a point near k = (0, 0.39, 0.17) to Γ. The least direct gap is 3.61 eV, at the zone-boundary point k = (0, 0, 0.5). Spin–orbit coupling, which is left out, may narrow this gap. In our tests on 186 insulators with lead, pooled over methods from PBE and r²SCAN to hybrids and G₀W₀, it took 0.3 eV off the gap in the median, and up to 1.4. On this structure r²SCAN's gap is 1.80 eV, and its least direct gap is 1.89 eV. Here k is in the reciprocal axes of the conventional cell. PBE0 is meant for wide gaps. In our tests, those that it put under 5 eV were 0.5 eV too wide on average, though ZnO's and AgCl's were a little too narrow."]}, "run_times": {"this_calculation": ["The learned potential PET-OMat, first guess at the structure, which DFT may not use (28 atoms): 10 s on 4 vCPUs (Intel Xeon).", "r²SCAN single point, 4 runs (28 atoms): from 10 s (24 k-points, spin-polarised) to 22 s (96 k-points) on 16 vCPUs (AMD EPYC), summing to 62 s.", "r²SCAN single point (28 atoms, 12 k-points): 14 s on 4 vCPUs (Intel Xeon).", "r²SCAN relaxation, 2 runs (28 atoms): 11 s (12 k-points, 7 steps) and 25 s (24 k-points, 12 steps) on 16 vCPUs (AMD EPYC).", "PBE0 relaxation (28 atoms, 12 k-points, 11 steps): 1.9 min on 16 vCPUs (AMD EPYC).", "r²SCAN single point with band energies, 2 runs (28 atoms, 24 k-points): 20 s (bands at 58 k-points) and 20 s (bands at 26 k-points) on 16 vCPUs (AMD EPYC).", "PBE0 single point with band energies (28 atoms, 30 k-points, bands at 4 k-points): 2.2 min on 32 vCPUs (Intel Xeon).", "Together these used 2.3 vCPU-hours."]}}